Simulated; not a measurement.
{"formula": "PuGa6", "space_group": "P4/nbm", "property": "altermagnetism and spin splitting", "method": {"name": "r²SCAN", "program": "dft", "known_error": "Its classing of a given order agreed with a second analysis for all 137 antiferromagnets in our tests, so it is as sure as the calculated order and structure."}, "notes": ["These values belong to the calculated collinear order, which may well not be the real one, and another order would have others.", "In the calculated order, spins are opposed in all of the Pu–Pu pairs at 4.20 Å and in none at 5.94 Å. The real crystal's pattern can be another.", "The values leave out spin–orbit coupling.", "The remaining notes are on the crystal's structure and ground state.", "A partly filled 5f shell has several states in r²SCAN, and a calculation can end in one that is up to 0.1 eV per atom above the lowest, with another gap and another ranking of the magnetic orders. In our tests, r²SCAN's volumes for metals with moments on plutonium ran from 6% too small to 10% too large.", "The moments on plutonium are the spins alone, without the orbital moment, which opposes the spin and is usually as large or larger. The real moments on plutonium, and their order, may be quite different, and in many such metals they vanish. With five 5f electrons plutonium's real moment is about 1 μB at most, and with six it is zero, so a larger spin here doesn't mean a larger real moment.", "DFT can miss strong correlation in the 5f bands of plutonium, so the real states at the Fermi level may be quite different.", "r²SCAN can give a metal moments that are too large, or that the real one lacks, and can choose the wrong order."], "structure": {"origin_choice": 2, "cell": {"a": 5.944, "c": 7.66}, "sites": [["Pu", "2c", 0.75, 0.25, 0], ["Ga", "4g", 0.25, 0.25, 0.1583], ["Ga", "8m", 0.0424, 0.9576, 0.3456]], "relaxed_in": "r²SCAN", "starting_structure": "a measured one from the Crystallography Open Database"}, "values": {"is_altermagnet": false, "largest_spin_moment_within_a_sphere_μB": 5.21}, "ground_state": {"method": "r²SCAN", "program": "dft", "energy_above_hull_meV_per_atom": 0, "magnetic_order": "antiferromagnetic"}, "notes_on_the_results": {"notes": ["It isn't an altermagnet, since an inversion takes one spin's atoms to the other's, which makes the two spins' bands the same at every k-point. None of the orders that were searched is one."]}}